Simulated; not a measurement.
{"material": "LuOs2", "structure_type": "space group P6_3/mmc", "space_group": "P6_3/mmc (194)", "method": "Plane-wave PAW DFT, on a perfect, fully ordered crystal. r²SCAN, PBEsol and RPBE each relaxed it at 0 K within its space group, and searched its primitive cell for a lower electronic or magnetic state. Each keeps its own lattice. The main method is r²SCAN, whose lattice and moments any further method takes, with no such search. Spin–orbit coupling is left out unless it's named. The linearised Boltzmann equation was solved with harmonic phonons and their couplings from density-functional perturbation theory. It leaves out thermal expansion, anharmonicity, defects, and scattering by other electrons or by spins. A mean resistivity is that of the mean conductivity. A mean free path is the Fermi surface's ρλ over the resistivity, unless it's weighted by the current.", "lab_check": "This method missed its lab check. At room temperature the main method differed from the measured phonon-limited resistivities of 10 compounds by a factor of 1.6 on average (7 too low). Studies of one compound can differ by 70%. It differed from 16 less certain values, most of which include defects' resistance, by a factor of 1.9 on average (15 too low).", "conventional_cell_by_method": {"r²SCAN": {"a_A": 5.2427, "c_A": 8.7117}, "PBEsol": {"a_A": 5.2248, "c_A": 8.6367}, "RPBE": {"a_A": 5.3098, "c_A": 8.786}}, "primitive_cell_in_r²SCAN": {"vectors_A": [[5.2427, 0.0, 0.0], [-2.6214, 4.5403, 0.0], [0.0, 0.0, 8.7117]], "fractional_sites": [["Lu", 0.3333, 0.6667, 0.0659], ["Lu", 0.6667, 0.3333, 0.5659], ["Lu", 0.6667, 0.3333, 0.9341], ["Lu", 0.3333, 0.6667, 0.4341], ["Os", 0.0, 0.0, 0.0], ["Os", 0.0, 0.0, 0.5], ["Os", 0.8273, 0.6547, 0.25], ["Os", 0.3453, 0.1727, 0.25], ["Os", 0.8273, 0.1727, 0.25], ["Os", 0.1727, 0.3453, 0.75], ["Os", 0.6547, 0.8273, 0.75], ["Os", 0.1727, 0.8273, 0.75]]}, "doubts": ["Some of these results are doubtful; see the notes after them."], "by_method": {"r²SCAN": {"resistivity_uohm_cm": {"295 K": {"along a": 116.0, "along c": 48.2, "mean": 78.9}, "373 K": {"along a": 144.0, "along c": 60.8, "mean": 99.0}, "673 K": {"along a": 234.0, "along c": 105.0, "mean": 166.0}}, "at_295_K": {"mean_free_path_nm": {"along a": 1.35, "along c": 1.32}, "current_weighted_mean_free_path_nm": {"along a": 1.67, "along c": 1.53}}, "on_the_0_K_Fermi_surface": {"electron_phonon_coupling": 1.22, "transport_coupling": {"along a": 1.19, "along c": 1.17}, "log_mean_phonon_meV": 11.3, "squared_plasma_energy_eV2": {"along a": 11.0, "along c": 27.3}}}, "PBEsol": {"resistivity_uohm_cm": {"295 K": {"along a": 91.6, "along c": 37.8, "mean": 62.1}, "373 K": {"along a": 116.0, "along c": 48.0, "mean": 78.7}, "673 K": {"along a": 200.0, "along c": 87.5, "mean": 140.0}}, "at_295_K": {"mean_free_path_nm": {"along a": 1.64, "along c": 1.62}, "current_weighted_mean_free_path_nm": {"along a": 1.96, "along c": 1.82}}, "on_the_0_K_Fermi_surface": {"electron_phonon_coupling": 0.984, "transport_coupling": {"along a": 0.973, "along c": 0.95}, "log_mean_phonon_meV": 12.2, "squared_plasma_energy_eV2": {"along a": 11.4, "along c": 28.4}}}, "RPBE": {"resistivity_uohm_cm": {"295 K": {"along a": 115.0, "along c": 45.2, "mean": 76.0}, "373 K": {"along a": 144.0, "along c": 57.4, "mean": 96.0}, "673 K": {"along a": 241.0, "along c": 104.0, "mean": 168.0}}, "at_295_K": {"mean_free_path_nm": {"along a": 1.41, "along c": 1.4}, "current_weighted_mean_free_path_nm": {"along a": 1.73, "along c": 1.6}}, "on_the_0_K_Fermi_surface": {"electron_phonon_coupling": 1.07, "transport_coupling": {"along a": 1.06, "along c": 1.03}, "log_mean_phonon_meV": 11.2, "squared_plasma_energy_eV2": {"along a": 9.88, "along c": 25.8}}}, "r²SCAN with spin–orbit coupling": {"resistivity_uohm_cm": {"295 K": {"along a": 160.0, "along c": 70.5, "mean": 112.0}, "373 K": {"along a": 199.0, "along c": 88.9, "mean": 141.0}, "673 K": {"along a": 317.0, "along c": 152.0, "mean": 232.0}}, "at_295_K": {"mean_free_path_nm": {"along a": 1.19, "along c": 1.1}, "current_weighted_mean_free_path_nm": {"along a": 1.38, "along c": 1.2}}, "on_the_0_K_Fermi_surface": {"electron_phonon_coupling": 1.07, "transport_coupling": {"along a": 1.05, "along c": 1.06}, "log_mean_phonon_meV": 12.2, "squared_plasma_energy_eV2": {"along a": 7.51, "along c": 17.9}}}}, "mean_resistivity_at_295_K": {"range_across_methods_as_percent_of_their_mean": 61.0, "over_copper's_in_the_same_functional": {"r²SCAN": 47.6, "PBEsol": 38.3, "RPBE": 40.7, "r²SCAN with spin–orbit coupling": 67.8}}, "convergence_in_r²SCAN_at_295_K": {"meshes": {"electrons": [12, 12, 8], "phonons": [3, 3, 2], "scattering": [12, 12, 8]}, "compared_with": "only a scattering mesh of half the divisions", "largest_change_of_the_resistivity_along_an_axis_percent": 0.3}, "notes_on_the_results": {"doubts": ["By 295 K its mean free path is as short as 1.2 nm, or a few atomic spacings, where the Boltzmann equation is unreliable."]}, "run_times": ["r²SCAN relaxation of the crystal, with a search for lower electronic states, in the DFT code (12 atoms): 411 s on 32 vCPUs (Intel Xeon).", "PBEsol relaxation of the crystal, with a search for lower electronic states, in the DFT code (12 atoms): 94 s on 32 vCPUs (Intel Xeon).", "RPBE relaxation of the crystal, with a search for lower electronic states, in the DFT code (12 atoms): 67 s on 32 vCPUs (AMD EPYC).", "r²SCAN phonons and phonon-limited resistivity, in the DFT code, 2 runs (12 atoms): 169 to 306 s each on one H100.", "PBEsol phonons and phonon-limited resistivity, in the DFT code, 2 runs (12 atoms): 108 to 323 s each on one H100.", "RPBE phonons and phonon-limited resistivity, in the DFT code (12 atoms): 349 s on one H100.", "r²SCAN with spin–orbit coupling phonons and phonon-limited resistivity, in the DFT code (12 atoms): 1,321 s on one H100.", "RPBE phonons and phonon-limited resistivity, in the DFT code (12 atoms): 5,017 s on 32 vCPUs (Intel Xeon).", "r²SCAN with spin–orbit coupling phonons and phonon-limited resistivity, in the DFT code (12 atoms): 21,456 s on 32 vCPUs (AMD EPYC)."]}